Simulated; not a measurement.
{"formula": "Ca3In3Ga", "space_group": "C2/m", "property": "relaxed structure and formation energy", "method": {"name": "r²SCAN", "program": "dft", "known_error": "On alloys and other crystals with few anions or none in our tests, it missed measured formation enthalpies by 0.05 eV per atom and volumes by 1.5% on average. Its competing phases and elements may have used any of our builds. Put on one zero, their energies agreed within 0.13 meV per atom in nine of ten, but about one magnetic run in fifty ended in another state."}, "notes": ["A learned potential took the relaxation's first steps, and DFT finished it. No distortion of lower symmetry was looked for, except any that an order of spins or orbitals brings, so the crystal may be unstable against one.", "The hull is built from a list of measured and predicted phases of these elements, in the same method. Most of those were relaxed by a learned potential and then loosely by DFT, which in a few left the potential's cell as it was.", "The states at the Fermi level are averaged over about 0.1 eV.", "A label such as Ca1 counts that element's sites, in the structure's order.", "The formation energy is relative to fcc Ca, tetragonal In and α-Ga.", "Our list of phases has no other structure of this formula, so none was compared."], "structure": {"cell": {"a": 11.563, "b": 4.45, "c": 16.067, "beta": 108.43}, "sites": [["Ca", "4i", 0.0222, 0, 0.3824], ["Ca", "4i", 0.1082, 0, 0.9221], ["Ca", "4i", 0.2412, 0, 0.2352], ["In", "4i", 0.3512, 0, 0.4648], ["In", "4i", 0.388, 0, 0.9222], ["In", "4i", 0.4753, 0, 0.7668], ["Ga", "4i", 0.2714, 0, 0.6181]], "relaxed_in": "r²SCAN", "before_relaxation": {"source": "a calculated one from the Alexandria database", "space_group": "C2/m", "cell": {"a": 11.622, "b": 4.518, "c": 16.025, "beta": 108.57}, "sites": [["Ca", "4i", 0.0227, 0, 0.3817], ["Ca", "4i", 0.1074, 0, 0.9225], ["Ca", "4i", 0.24, 0, 0.2333], ["In", "4i", 0.3546, 0, 0.4642], ["In", "4i", 0.3861, 0, 0.9228], ["In", "4i", 0.4777, 0, 0.7674], ["Ga", "4i", 0.2692, 0, 0.6187]]}}, "values": {"formation_energy_eV_per_atom": -0.548, "energy_above_hull_meV_per_atom": 43, "cohesive_energy_eV_per_atom": 2.87, "band_gap_eV": 0.0, "states_at_fermi_level_per_eV_per_atom": 0.42, "unenhanced_sommerfeld_coefficient_mJ_per_K2_per_mol_of_atoms": 0.98, "density_g_per_cm3": 4.53, "volume_Å3_per_atom": 28.01, "magnetic_order": "none", "dimensions_of_bonding": 3, "is_polar": false, "nearest_neighbours_Å": {"In–Ga": 2.75, "In–In": 2.98, "Ca–In": 3.23, "Ca–Ga": 3.26}, "neighbours": {"Ca1": "3 Ga (2 at 3.26 and 1 at 3.39 Å), 7 In at 3.28 to 3.61 Å and 4 Ca (2 at 3.97 and 2 at 4.03 Å) [1 more Ga at 3.97 Å]", "Ca2": "7 In at 3.23 to 3.38 Å and 6 Ca at 4.03 to 4.14 Å", "Ca3": "2 Ga at 3.28 Å, 6 In at 3.29 to 3.50 Å and 6 Ca (1 at 3.97, 3 at 4.03 and 2 at 4.14 Å)", "In1": "3 Ga (2 at 2.75 and 1 at 2.89 Å), 1 In at 3.26 Å and 6 Ca (2 at 3.29, 3 at 3.50 and 1 at 3.61 Å)", "In2": "2 In at 2.98 Å and 7 Ca at 3.23 to 3.38 Å", "In3": "1 Ga at 2.77 Å, 1 In at 2.98 Å and 7 Ca at 3.28 to 3.34 Å", "Ga": "4 In (2 at 2.75, 1 at 2.77 and 1 at 2.89 Å) and 5 Ca (2 at 3.26, 2 at 3.28 and 1 at 3.39 Å)"}, "lowest_mixture_of_other_formulas": [{"formula": "CaIn", "space_group": "I4/mmm", "share_of_atoms": 0.571, "formation_energy_eV_per_atom": -0.586, "structure_is_from": "the Materials Project"}, {"formula": "CaGa2", "space_group": "P6_3/mmc", "share_of_atoms": 0.214, "formation_energy_eV_per_atom": -0.601, "structure_is_from": "the Materials Project"}, {"formula": "CaIn2", "space_group": "P6_3/mmc", "share_of_atoms": 0.214, "formation_energy_eV_per_atom": -0.594, "structure_is_from": "the Materials Project"}], "energy_above_that_mixture_meV_per_atom": 43}, "notes_on_the_results": {"notes": ["No moments survive from a start with parallel spins."]}, "run_times": {"relaxation_and_ground_state": ["The learned potential PET-MAD, first guess at the structure, which DFT may not use (14 atoms): 19 s on 4 vCPUs (AMD EPYC).", "r²SCAN single point (14 atoms, 25 k-points, spin-polarised): 22 s on 4 vCPUs (AMD EPYC).", "r²SCAN single point, 3 runs (14 atoms): from 10 s (108 k-points, light settings) to 17 s (108 k-points, spin-polarised, light settings) on 16 vCPUs (AMD EPYC), summing to 44 s.", "r²SCAN relaxation, 2 runs (14 atoms): 23 s (120 k-points, 7 steps) and 33 s (225 k-points, 6 steps) on 16 vCPUs (AMD EPYC).", "r²SCAN single point with band energies (14 atoms, 120 k-points, bands at 183 k-points): 31 s on 16 vCPUs (AMD EPYC).", "Together these used 38 vCPU-minutes."]}}